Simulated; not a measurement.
{"formula": "TlBa2ReO6", "space_group": "R-3", "property": "band gap", "method": {"name": "HSE06, without phonons or spin–orbit coupling, but for the values that name the coupling", "program": "dft", "known_error": "In our tests on 25 oxides of early transition metals to which it gave 2 to 4 eV, HSE06 missed the measured gap, mostly an edge of absorption, by 0.4 eV on average, and was usually too wide."}, "notes": ["The change that spin–orbit coupling makes to the gap is from HSE06 made self-consistent with it.", "Coordinates of k are in the reciprocal axes of the conventional cell."], "structure": {"cell": {"a": 6.39, "c": 14.371}, "sites": [["Tl", "3a", 0, 0, 0], ["Ba", "6c", 0, 0, 0.2567], ["Re", "3b", 0, 0, 0.5], ["O", "18f", 0.0331, 0.2546, 0.576]], "relaxed_in": "r²SCAN", "starting_structure": "a calculated one from the Alexandria database"}, "values": {"band_gap_eV": 2.29, "gap_type": "direct", "valence_top_at": "zone-boundary point k = (0.5, 0, 0.5)", "conduction_bottom_at": "zone-boundary point k = (0.5, 0, 0.5)", "least_direct_gap_eV": 2.29, "band_gap_with_spin_orbit_eV": 2.16, "least_direct_gap_with_spin_orbit_eV": 2.16}, "ground_state": {"method": "r²SCAN", "program": "dft", "energy_above_hull_meV_per_atom": 28, "band_gap_eV": 1.67, "band_gap_with_spin_orbit_eV": 1.55, "magnetic_order": "none"}, "run_times": {"this_property": ["HSE06 single point with band energies, 2 runs (10 atoms): 4 s (3×3×3 k-mesh, bands at 1 k-point) and 15 s (4×4×4 k-mesh, bands at 3 k-points) on 16 vCPUs.", "HSE06+SOC single point with band energies (10 atoms, 3×3×3 k-mesh, bands at 1 k-point): 61 s on 16 vCPUs (Intel Xeon).", "Together these used 21 vCPU-minutes."]}}